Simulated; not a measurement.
{"formula": "RbAgPuCl5", "space_group": "C2/c", "property": "relaxed structure and formation energy", "method": {"name": "r²SCAN+U (U = 1 eV on Pu)", "program": "dft", "known_error": "On 18 oxides and halides of Np and Pu in our tests, each left out of the fit of its elements' energies, it missed measured formation enthalpies by 0.04 eV per atom on average, but, partly against estimated enthalpies, it put some halides 0.05 to 0.27 too low."}, "notes": ["A learned potential took the relaxation's first steps, and DFT finished it. No distortion of lower symmetry was looked for, except any that an order of spins or orbitals brings, so the crystal may be unstable against one.", "The values with spin–orbit coupling rest on a further run, with no atom moved and the spins started along c. All the others leave it out.", "The hull is built from a list of measured and predicted phases of these elements, in the same method. Most of those were relaxed by a learned potential and then loosely by DFT, which in a few left the potential's cell as it was.", "The energies of the metals with a U, and of O₂, F₂ and Cl₂, each have a shift that is fitted to measured formation enthalpies.", "The density takes Pu's mass number as 244.", "A label such as Cl1 counts that element's sites, in the structure's order.", "The formation energy is relative to bcc Rb, fcc Ag, Pu's fitted energy and Cl₂'s fitted energy.", "Our list of phases has no other structure of this formula, so none was compared.", "The moments on plutonium are the spins alone, without the orbital moment, which opposes the spin and is usually as large or larger. The real moments on plutonium, and their order, may be quite different, or they may vanish. With five 5f electrons plutonium's real moment is about 1 μB at most, and with six it is zero, so a larger spin here doesn't mean a larger real moment.", "Plutonium has no stable isotope, so this crystal is radioactive.", "The formation energy isn't corrected for spin–orbit coupling.", "In our tests on NpO₂ and PuO₂, the gap in r²SCAN+U was 0.9 to 1.4 eV too narrow (against the measured gaps in McCleskey et al., J. Appl. Phys. 113, 013515, 2013).", "With spin–orbit coupling a gap in r²SCAN+U is usually too narrow, so it needn't be nearer the real one than the gap without.", "r²SCAN+U can choose the wrong magnetic order, or give one to a crystal that really has none."], "caution": "Some of these results are doubtful; see the notes after them.", "values": {"formation_energy_eV_per_atom": -1.933, "energy_above_hull_meV_per_atom": 45, "band_gap_eV": 1.96, "gap_is_direct": true, "least_direct_gap_eV": 1.96, "density_g_per_cm3": 3.87, "volume_Å3_per_atom": 32.93, "magnetic_order": "ferromagnetic", "kind_of_order_is_decided_in_this_method": false, "net_moment_μB_per_formula_unit": 5.0, "band_gap_with_spin_orbit_eV": 1.81, "dimensions_of_bonding": 3, "is_polar": false, "nearest_neighbours_Å": {"Ag–Cl": 2.57, "Pu–Cl": 2.72, "Rb–Cl": 3.29}, "neighbours": {"Rb": "7 Cl (5 at 3.29 to 3.35 and 2 at 3.82 Å) [2 more Cl at 4.21 Å]", "Ag": "4 Cl (2 at 2.57 and 2 at 2.61 Å) [AgCl₄ tetrahedron, angles 98 to 120°]", "Pu": "6 Cl (4 at 2.72 and 2 at 2.76 Å) [PuCl₆ octahedron, angles 83 to 97°]", "Cl1": "2 Pu at 2.76 Å (136° apart) and 1 Rb at 3.30 Å", "Cl2": "1 Ag at 2.57 Å, 1 Pu at 2.72 Å and 2 Rb at 3.29 and 3.82 Å", "Cl3": "1 Ag at 2.61 Å, 1 Pu at 2.72 Å and 1 Rb at 3.35 Å"}, "lowest_mixture_of_other_formulas": [{"formula": "Rb2PuCl5", "space_group": "Pnma", "share_of_atoms": 0.5, "formation_energy_eV_per_atom": -2.41, "structure_is_from": "the Materials Project"}, {"formula": "AgCl", "space_group": "Fm-3m", "share_of_atoms": 0.25, "formation_energy_eV_per_atom": -0.63, "structure_is_from": "the Materials Project"}, {"formula": "PuCl3", "space_group": "P6_3/m", "share_of_atoms": 0.25, "formation_energy_eV_per_atom": -2.461, "structure_is_from": "the Materials Project"}], "energy_above_that_mixture_meV_per_atom": 45}, "structure": {"cell": {"a": 8.907, "b": 12.368, "c": 10.256, "beta": 111.14}, "sites": [["Rb", "4e", 0, 0.3499, 0.25], ["Ag", "4e", 0, 0.6862, 0.25], ["Pu", "4a", 0, 0, 0], ["Cl", "4e", 0, 0.0828, 0.25], ["Cl", "8f", 0.1132, 0.1999, 0.5973], ["Cl", "8f", 0.1899, 0.4387, 0.9447]], "relaxed_in": "r²SCAN+U (U = 1 eV on Pu)", "before_relaxation": {"source": "a calculated one from the Alexandria database", "space_group": "C2/c", "cell": {"a": 9.121, "b": 12.533, "c": 10.372, "beta": 112.47}, "sites": [["Rb", "4e", 0, 0.3411, 0.25], ["Ag", "4e", 0, 0.6901, 0.25], ["Pu", "4a", 0, 0, 0], ["Cl", "4e", 0, 0.0716, 0.25], ["Cl", "8f", 0.1054, 0.2, 0.5926], ["Cl", "8f", 0.1932, 0.4437, 0.9317]]}}, "notes_on_the_results": {"notes": ["Through its 4 Cl, Ag shares corners with 4 Pu. Through its 6 Cl, Pu shares corners with 4 Ag and 2 Pu (Pu–Cl–Pu 136°). That count leaves out Rb.", "The magnetic order is undecided, since the lowest states are too close to rank with confidence.", "Occupations of the f shells' natural orbitals, out of 1 for each spin, with U = 1 eV on Pu: Pu, majority 1.00, 0.99 × 4, 0.07 × 2 and minority 0.04 × 2, 0.03, 0.02, 0.01 × 2, 0.00. These 5f orbitals are found without spin–orbit coupling, which would mix them, so the real states are combinations of them.", "The electrons with a U may settle in several states, and this is the lowest that a search found in this cell.", "The band gap is direct, at Γ. Both edges of the gap belong to the majority spin."]}, "run_times": {"relaxation_and_ground_state": ["The learned potential PET-OMat, first guess at the structure, which DFT may not use (16 atoms): 11 s on 4 vCPUs (Intel Xeon).", "r²SCAN+U single point, 9 runs (16 atoms, spin-polarised): from 30 s (12 k-points, light settings) to 3.4 min (3×3×3 k-mesh) on 4 vCPUs, summing to 13 min.", "r²SCAN+U single point, 9 runs (spin-polarised): from 19 s (16 atoms, 3×3×3 k-mesh, light settings) to 3.0 min (32 atoms, 48 k-points) on 16 vCPUs, summing to 13 min.", "r²SCAN+U search for the lowest filling of the orbitals, 2 runs (16 atoms, 9 k-points, spin-polarised, light settings): 43 to 91 s each on 4 vCPUs (Intel Xeon).", "r²SCAN+U relaxation (16 atoms, 3×3×3 k-mesh, spin-polarised, 12 steps): 6.5 min on 16 vCPUs (Intel Xeon).", "r²SCAN+U single point with band energies, 3 runs (16 atoms, spin-polarised): from 31 s (12 k-points, bands at 12 k-points) to 2.1 min (96 k-points, bands at 51 k-points) on 16 vCPUs (Intel Xeon), summing to 4.3 min.", "r²SCAN+U+SOC single point with band energies, 2 runs (16 atoms, 12 k-points): 3.0 min (bands at 12 k-points) and 20 min (with a search for the band edges over many further k-points) on 16 vCPUs (Intel Xeon).", "Together these used 13 vCPU-hours."]}}